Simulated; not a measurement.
{"formula": "Hg3MnO2F6", "space_group": "P-3m1", "property": "refractive index and optical absorption", "method": {"name": "r²SCAN+U+rVV10 by independent particles, moved to HSE06's gap, without excitons, local fields, phonons or spin–orbit coupling", "program": "dft", "known_error": "We have no test on magnets, and in our tests on 54 other crystals with direct gaps over 1.2 eV, it missed the refractive index measured below the gap by 3% on average."}, "notes": ["In a magnet one shift for all transitions is crude, and those within an ion's own shell, which colour many such crystals, are missing. Local fields would lower the index and the absorption most for light polarised perpendicular to its layers. In our tests on four layered semiconductors, that index less the one within the layers was 0.2 to 0.6 too high, so a large birefringence may be half the real one, and a small one many times too small or of the wrong sign. If p, d or f levels of Hg form a band edge, spin–orbit coupling mixes them, which can brighten a weak or forbidden transition, though not one that parity forbids.", "Spin–orbit coupling, which is left out, narrows the band gap by an estimated 0.09 eV, and may move the onsets by as much.", "The onsets share the error of HSE06's gap. In our tests on 44 magnetic insulators of 3d metals, HSE06 missed the measured gap, mostly an edge of absorption, by 0.7 eV on average, and was usually too wide.", "The remaining notes are on the crystal's structure and ground state.", "In our tests on five chlorides and bromides, the gap in r²SCAN with a U was up to 1.5 eV too narrow. We have tested no fluoride, whose gap may be several eV too narrow.", "r²SCAN+U+rVV10 can choose the wrong magnetic order, or give one to a crystal that really has none."], "caution": "The crystal's structure or ground state is in some doubt; see the notes after the results.", "structure": {"cell": {"a": 6.796, "c": 4.747}, "sites": [["Hg", "3e", 0.5, 0, 0], ["Mn", "1b", 0, 0, 0.5], ["O", "2d", "1/3", "2/3", 0.1258], ["F", "6i", 0.1272, 0.8728, 0.7157]], "relaxed_in": "r²SCAN+U+rVV10 (U = 1.7 eV on Mn)", "starting_structure": "a guess, made by putting other elements into another crystal's structure, and relaxing or resizing it with learned potentials"}, "values": {"refractive_index_at_long_wavelengths": 1.85, "electronic_permittivity": 3.41, "refractive_index_at_589_nm": 1.9, "refractive_index_at_589_nm_by_polarisation": {"across c": 1.95, "along c": 1.78}, "birefringence_at_long_wavelengths": 0.154, "birefringence_at_589_nm": 0.169, "abbe_number": 22, "onset_of_direct_absorption_at_1_per_μm_eV": 4.04, "onset_above_band_gap_eV": 0.25, "onset_of_direct_absorption_at_10_per_μm_eV": 4.21, "direct_absorption_at_589_nm_per_μm": 0, "efficiency_of_an_ideal_solar_cell_0.5_μm_thick_by_direct_absorption_percent": 0.0}, "ground_state": {"method": "r²SCAN+U+rVV10", "program": "dft", "energy_above_hull_meV_per_atom": 22, "magnetic_order": "antiferromagnetic"}, "notes_on_the_results": {"notes": ["Every transition is moved up by 1.24 eV, which makes the least direct gap 3.78 eV, as in HSE06. That is also its band gap.", "The transition across r²SCAN+U+rVV10's least direct gap is forbidden or nearly so: its Kane energy 2|p|²/m is under 0.01 eV. The first transition at that point whose mean Kane energy is 1 eV or more lies 2.18 eV higher.", "The polarisations' onsets lie close together: their spread, from where one reaches 1 per μm to where all do, is 0.03 eV.", "Up to 11 eV, the mean ε₂, smoothed by 0.1 eV, has peaks of 2.3 at 4.4 eV, 4.0 at 6.1 eV, 4.2 at 7.0 eV and 3.7 at 9.8 eV.", "The remaining notes are on the crystal's structure and ground state.", "The crystal lies 22 meV per atom above another structure of this formula, one from our own calculations in space group R-3m."]}, "run_times": {"this_property": ["HSE06 single point with band energies (24 atoms, 18 k-points, bands at 3 k-points, spin-polarised): 41 s on 16 vCPUs (AMD EPYC).", "r²SCAN+U+rVV10 single point with independent-particle optics (24 atoms, 144 k-points, 218 bands, k·p interpolation between the k-points, spin-polarised): 2.9 min on 16 vCPUs (Intel Xeon).", "r²SCAN+U+rVV10 single point with independent-particle optics (24 atoms, 144 k-points, 1 k-point for the optics, 50 empty bands, spin-polarised): 71 s on 16 vCPUs (Intel Xeon).", "Together these used 76 vCPU-minutes."]}}